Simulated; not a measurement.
{"material": "amorphous Al₀.₅Ti₀.₅O₁.₅N₀.₁₇ on 4H-SiC", "family": "amorphous insulators on GaN and silicon carbide", "design": {"channel": "4H-SiC", "host": "Ti", "guest": "Al", "share": 0.5, "nitrogen": 0.1}, "what": "one periodic stack of amorphous Al₀.₅Ti₀.₅O₁.₅N₀.₁₇ and 4H-SiC(0001), with two interfaces", "formula": "Al20Ti20C120H24N8O70Si120", "method": "Quenched from the melt with the learned potential PET-MAD, and partly relaxed in r²SCAN with the channel's inner planes held. The barriers use this stack's line-up, HSE06 edges for the channel, and dielectric-dependent PBE0 edges for the vibrating glass. The channel is two mirrored halves, whose backs are capped with hydrogen and face each other across a gap.", "check_against_measurements": {"summary": "Barriers for holes were compared with 18 photoemission values from three groups, mostly of simple oxides on GaN. A change of insulator within one group's values was 0.63 eV off, against 1.03 eV for predicting no change, but among the metal oxides alone it was hardly better than predicting no change. Barriers for electrons failed the same check (1.6 eV off, no better than no change), and oxynitrides, the interface's own dipole and the other properties are unchecked.", "properties": {"barrier for holes": {"bar": "missed, with an error in a change of 0.63 eV, where 0.5 was allowed and predicting no change gives 1.03", "least_change_taken_as_resolved": "0.65 eV"}}, "failed": {"barrier for electrons": "an error in a change of 1.63 eV, against a bar of 0.50 and 1.60 for predicting no change"}}, "known_limit": "Against 12 measured cases on GaN and SiC, ten of this method's conduction edges were within about 0.8 eV, as often high as low. MgO's was about 3 eV too low, and that of an oxide of Al and Ti 1.5 eV too high. So a change in the barrier for electrons between insulators was no better than predicting none.", "caveats": ["By our own rule, a cell is partly crystallised if its cations' strongest Bragg peak is over half a perfect crystal's. Glassy ones have 0.15 to 0.4 of it, and some lie between.", "The hybrid's gaps of these glasses can miss those of real films by about 2 eV either way. Silica's is 9.9 eV against a measured 8.9 (Afanas'ev and Stesmans, 2000), and MgO's barriers on GaN are 2.3 eV for holes and 0.1 for electrons, against a measured 1.2 and 2.8 (Supardan and colleagues, 2019)."], "why_null": "On GaN, this method put the conduction edge about 3 eV too low for MgO, and 1.5 eV too high for an oxide of Al and Ti, so it gives no barrier for electrons for insulators like those.", "against_photoemission": "This very pair wasn't compared. In the check's Al₂O₃ on 4H-SiC, the insulator's conduction edge over the channel's valence edge is 0.82 eV below one group's measured value, and the barrier for holes is 0.71 eV above one group's measured value. In the check's Al₂Hf₂O₇ on 4H-SiC, the insulator's conduction edge over the channel's valence edge is 0.24 eV below one group's measured value, and the barrier for holes is 1.01 eV above one group's measured value. Nitrogen moves the valence edge, and this design may miss by another amount.", "quench_ps": 13.8, "partly_crystallised": false, "strongest_bragg_peak_of_the_cations": 0.243, "barriers_ev": {"electrons": null, "holes": 1.944}, "r2scan_gap_at_one_k_point_ev": 1.613, "largest_force_left_ev_angstrom": 0.085, "structure_from_learned_potential": {"lattice_angstrom": [[9.228, 5.328, 0.0], [-9.228, 5.328, 0.0], [0.0, 0.0, 44.708]], "sites_fractional": [["Si", 0.0027, 0.5024, 0.6128], ["Si", 0.1629, 0.8373, 0.6128], ["Si", 0.9909, 0.9946, 0.6139], ["Si", 0.1672, 0.3343, 0.6141], ["Si", 0.3296, 0.6697, 0.6122], ["Si", 0.3297, 0.165, 0.6125], ["Si", 0.5005, 0.5018, 0.6126], ["Si", 0.6643, 0.8343, 0.6143], ["Si", 0.4984, 0.0063, 0.6137], ["Si", 0.6675, 0.3348, 0.6131], ["Si", 0.8334, 0.6638, 0.6137], ["Si", 0.8286, 0.1648, 0.613], ["C", 0.1641, 0.6704, 0.5983], ["C", 0.3304, 0.0001, 0.5987], ["C", 0.1617, 0.164, 0.5997], ["C", 0.3323, 0.5023, 0.5988], ["C", 0.4985, 0.8367, 0.5999], ["C", 0.4986, 0.3321, 0.5989], ["C", 0.6679, 0.6681, 0.5999], ["C", 0.8303, 0.9999, 0.5986], ["C", 0.6654, 0.1686, 0.5985], ["C", 0.8333, 0.4996, 0.5988], ["C", 0.9958, 0.832, 0.5988], ["C", 0.9996, 0.3332, 0.6], ["Si", 0.166, 0.6675, 0.5565], ["Si", 0.3328, 0.9999, 0.5566], ["Si", 0.1653, 0.166, 0.5572], ["Si", 0.333, 0.5003, 0.5568], ["Si", 0.5001, 0.8343, 0.5572], ["Si", 0.4998, 0.3328, 0.5568], ["Si", 0.6672, 0.6673, 0.5572], ["Si", 0.8329, 0.9999, 0.5568], ["Si", 0.6663, 0.1669, 0.5567], ["Si", 0.8332, 0.4999, 0.5567], ["Si", 0.999, 0.833, 0.5568], ["Si", 0.0001, 0.3331, 0.5572], ["C", 0.1667, 0.5, 0.5427], ["C", 0.3333, 0.8333, 0.5427], ["C", 0.1667, 1.0, 0.5427], ["C", 0.3333, 0.3333, 0.5427], ["C", 0.5, 0.6667, 0.5427], ["C", 0.5, 0.1667, 0.5427], ["C", 0.6667, 0.5, 0.5427], ["C", 0.8333, 0.8333, 0.5427], ["C", 0.6667, 1.0, 0.5427], ["C", 0.8333, 0.3333, 0.5427], ["C", 0.0, 0.6667, 0.5427], ["C", 0.0, 0.1667, 0.5427], ["Si", 0.1667, 0.5, 0.5003], ["Si", 0.3333, 0.8333, 0.5003], ["Si", 0.1667, 1.0, 0.5003], ["Si", 0.3333, 0.3333, 0.5003], ["Si", 0.5, 0.6667, 0.5003], ["Si", 0.5, 0.1667, 0.5003], ["Si", 0.6667, 0.5, 0.5003], ["Si", 0.8333, 0.8333, 0.5003], ["Si", 0.6667, 1.0, 0.5003], ["Si", 0.8333, 0.3333, 0.5003], ["Si", 0.0, 0.6667, 0.5003], ["Si", 0.0, 0.1667, 0.5003], ["C", 0.1667, 0.6667, 0.4862], ["C", 0.3333, 0.0, 0.4862], ["C", 0.1667, 0.1667, 0.4862], ["C", 0.3333, 0.5, 0.4862], ["C", 0.5, 0.8333, 0.4862], ["C", 0.5, 0.3333, 0.4862], ["C", 0.6667, 0.6667, 0.4862], ["C", 0.8333, 0.0, 0.4862], ["C", 0.6667, 0.1667, 0.4862], ["C", 0.8333, 0.5, 0.4862], ["C", 0.0, 0.8333, 0.4862], ["C", 0.0, 0.3333, 0.4862], ["Si", 0.1667, 0.6667, 0.444], ["Si", 0.3333, 0.0, 0.444], ["Si", 0.1667, 0.1667, 0.444], ["Si", 0.3333, 0.5, 0.444], ["Si", 0.5, 0.8333, 0.444], ["Si", 0.5, 0.3333, 0.444], ["Si", 0.6667, 0.6667, 0.444], ["Si", 0.8333, 0.0, 0.444], ["Si", 0.6667, 0.1667, 0.444], ["Si", 0.8333, 0.5, 0.444], ["Si", 0.0, 0.8333, 0.444], ["Si", 0.0, 0.3333, 0.444], ["C", 1.0, 0.5, 0.43], ["C", 0.1667, 0.8333, 0.43], ["C", 0.0, 0.0, 0.43], ["C", 0.1667, 0.3333, 0.43], ["C", 0.3333, 0.6667, 0.43], ["C", 0.3333, 0.1667, 0.43], ["C", 0.5, 0.5, 0.43], ["C", 0.6667, 0.8333, 0.43], ["C", 0.5, 1.0, 0.43], ["C", 0.6667, 0.3333, 0.43], ["C", 0.8333, 0.6667, 0.43], ["C", 0.8333, 0.1667, 0.43], ["Si", 1.0, 0.5, 0.3877], ["Si", 0.1667, 0.8333, 0.3877], ["Si", 0.0, 0.0, 0.3877], ["Si", 0.1667, 0.3333, 0.3877], ["Si", 0.3333, 0.6667, 0.3877], ["Si", 0.3333, 0.1667, 0.3877], ["Si", 0.5, 0.5, 0.3877], ["Si", 0.6667, 0.8333, 0.3877], ["Si", 0.5, 1.0, 0.3877], ["Si", 0.6667, 0.3333, 0.3877], ["Si", 0.8333, 0.6667, 0.3877], ["Si", 0.8333, 0.1667, 0.3877], ["C", 0.1667, 0.6667, 0.3736], ["C", 0.3333, 0.0, 0.3736], ["C", 0.1667, 0.1667, 0.3736], ["C", 0.3333, 0.5, 0.3736], ["C", 0.5, 0.8333, 0.3736], ["C", 0.5, 0.3333, 0.3736], ["C", 0.6667, 0.6667, 0.3736], ["C", 0.8333, 0.0, 0.3736], ["C", 0.6667, 0.1667, 0.3736], ["C", 0.8333, 0.5, 0.3736], ["C", 0.0, 0.8333, 0.3736], ["C", 0.0, 0.3333, 0.3736], ["H", 0.1667, 0.6667, 0.3496], ["H", 0.3333, 0.0, 0.3496], ["H", 0.1667, 0.1667, 0.3496], ["H", 0.3333, 0.5, 0.3496], ["H", 0.5, 0.8333, 0.3496], ["H", 0.5, 0.3333, 0.3496], ["H", 0.6667, 0.6667, 0.3496], ["H", 0.8333, 0.0, 0.3496], ["H", 0.6667, 0.1667, 0.3496], ["H", 0.8333, 0.5, 0.3496], ["H", 0.0, 0.8333, 0.3496], ["H", 0.0, 0.3333, 0.3496], ["Si", 0.9999, 0.5051, 0.9981], ["Si", 0.1685, 0.8354, 0.9997], ["Si", 0.9979, 0.9994, 0.0018], ["Si", 0.163, 0.334, 0.0002], ["Si", 0.3334, 0.6665, 0.0006], ["Si", 0.3258, 0.162, 0.0024], ["Si", 0.4983, 0.4943, 0.9995], ["Si", 0.6685, 0.8317, 0.9987], ["Si", 0.4967, 0.9956, 0.999], ["Si", 0.6611, 0.3258, 0.0002], ["Si", 0.8326, 0.6654, 0.9999], ["Si", 0.8311, 0.1683, 0.9993], ["C", 0.1665, 0.6675, 0.0139], ["C", 0.3324, 0.9983, 0.0145], ["C", 0.1624, 0.1669, 0.0151], ["C", 0.3331, 0.499, 0.0135], ["C", 0.5017, 0.8321, 0.0135], ["C", 0.497, 0.3288, 0.0147], ["C", 0.6653, 0.6641, 0.0133], ["C", 0.8315, 0.0004, 0.0135], ["C", 0.6631, 0.1628, 0.0142], ["C", 0.8293, 0.4966, 0.0128], ["C", 0.9994, 0.8318, 0.0142], ["C", 0.9975, 0.3363, 0.0132], ["Si", 0.1665, 0.6668, 0.0561], ["Si", 0.3334, 0.9994, 0.0565], ["Si", 0.1657, 0.1669, 0.0569], ["Si", 0.3335, 0.5, 0.0561], ["Si", 0.5008, 0.8334, 0.056], ["Si", 0.4999, 0.3326, 0.0566], ["Si", 0.6663, 0.6662, 0.0559], ["Si", 0.8325, 0.0, 0.0561], ["Si", 0.6658, 0.1659, 0.0562], ["Si", 0.8326, 0.4992, 0.0558], ["Si", 0.0, 0.8328, 0.0564], ["Si", 0.9994, 0.3343, 0.0558], ["C", 0.1667, 0.5, 0.0703], ["C", 0.3333, 0.8333, 0.0703], ["C", 0.1667, 1.0, 0.0703], ["C", 0.3333, 0.3333, 0.0703], ["C", 0.5, 0.6667, 0.0703], ["C", 0.5, 0.1667, 0.0703], ["C", 0.6667, 0.5, 0.0703], ["C", 0.8333, 0.8333, 0.0703], ["C", 0.6667, 1.0, 0.0703], ["C", 0.8333, 0.3333, 0.0703], ["C", 0.0, 0.6667, 0.0703], ["C", 0.0, 0.1667, 0.0703], ["Si", 0.1667, 0.5, 0.1126], ["Si", 0.3333, 0.8333, 0.1126], ["Si", 0.1667, 1.0, 0.1126], ["Si", 0.3333, 0.3333, 0.1126], ["Si", 0.5, 0.6667, 0.1126], ["Si", 0.5, 0.1667, 0.1126], ["Si", 0.6667, 0.5, 0.1126], ["Si", 0.8333, 0.8333, 0.1126], ["Si", 0.6667, 1.0, 0.1126], ["Si", 0.8333, 0.3333, 0.1126], ["Si", 0.0, 0.6667, 0.1126], ["Si", 0.0, 0.1667, 0.1126], ["C", 0.1667, 0.6667, 0.1267], ["C", 0.3333, 0.0, 0.1267], ["C", 0.1667, 0.1667, 0.1267], ["C", 0.3333, 0.5, 0.1267], ["C", 0.5, 0.8333, 0.1267], ["C", 0.5, 0.3333, 0.1267], ["C", 0.6667, 0.6667, 0.1267], ["C", 0.8333, 0.0, 0.1267], ["C", 0.6667, 0.1667, 0.1267], ["C", 0.8333, 0.5, 0.1267], ["C", 0.0, 0.8333, 0.1267], ["C", 0.0, 0.3333, 0.1267], ["Si", 0.1667, 0.6667, 0.169], ["Si", 0.3333, 0.0, 0.169], ["Si", 0.1667, 0.1667, 0.169], ["Si", 0.3333, 0.5, 0.169], ["Si", 0.5, 0.8333, 0.169], ["Si", 0.5, 0.3333, 0.169], ["Si", 0.6667, 0.6667, 0.169], ["Si", 0.8333, 0.0, 0.169], ["Si", 0.6667, 0.1667, 0.169], ["Si", 0.8333, 0.5, 0.169], ["Si", 0.0, 0.8333, 0.169], ["Si", 0.0, 0.3333, 0.169], ["C", 1.0, 0.5, 0.1829], ["C", 0.1667, 0.8333, 0.1829], ["C", 0.0, 0.0, 0.1829], ["C", 0.1667, 0.3333, 0.1829], ["C", 0.3333, 0.6667, 0.1829], ["C", 0.3333, 0.1667, 0.1829], ["C", 0.5, 0.5, 0.1829], ["C", 0.6667, 0.8333, 0.1829], ["C", 0.5, 1.0, 0.1829], ["C", 0.6667, 0.3333, 0.1829], ["C", 0.8333, 0.6667, 0.1829], ["C", 0.8333, 0.1667, 0.1829], ["Si", 1.0, 0.5, 0.2253], ["Si", 0.1667, 0.8333, 0.2253], ["Si", 0.0, 0.0, 0.2253], ["Si", 0.1667, 0.3333, 0.2253], ["Si", 0.3333, 0.6667, 0.2253], ["Si", 0.3333, 0.1667, 0.2253], ["Si", 0.5, 0.5, 0.2253], ["Si", 0.6667, 0.8333, 0.2253], ["Si", 0.5, 1.0, 0.2253], ["Si", 0.6667, 0.3333, 0.2253], ["Si", 0.8333, 0.6667, 0.2253], ["Si", 0.8333, 0.1667, 0.2253], ["C", 0.1667, 0.6667, 0.2394], ["C", 0.3333, 0.0, 0.2394], ["C", 0.1667, 0.1667, 0.2394], ["C", 0.3333, 0.5, 0.2394], ["C", 0.5, 0.8333, 0.2394], ["C", 0.5, 0.3333, 0.2394], ["C", 0.6667, 0.6667, 0.2394], ["C", 0.8333, 0.0, 0.2394], ["C", 0.6667, 0.1667, 0.2394], ["C", 0.8333, 0.5, 0.2394], ["C", 0.0, 0.8333, 0.2394], ["C", 0.0, 0.3333, 0.2394], ["H", 0.1667, 0.6667, 0.2633], ["H", 0.3333, 0.0, 0.2633], ["H", 0.1667, 0.1667, 0.2633], ["H", 0.3333, 0.5, 0.2633], ["H", 0.5, 0.8333, 0.2633], ["H", 0.5, 0.3333, 0.2633], ["H", 0.6667, 0.6667, 0.2633], ["H", 0.8333, 0.0, 0.2633], ["H", 0.6667, 0.1667, 0.2633], ["H", 0.8333, 0.5, 0.2633], ["H", 0.0, 0.8333, 0.2633], ["H", 0.0, 0.3333, 0.2633], ["Al", 0.6828, 0.8895, 0.8164], ["O", 0.0671, 0.2615, 0.8526], ["Ti", 0.9275, 0.8705, 0.8743], ["Ti", 0.1699, 0.1797, 0.8418], ["O", 0.5197, 0.608, 0.8627], ["O", 0.8121, 0.3267, 0.6926], ["Al", 0.346, 0.34, 0.6632], ["Al", 0.9401, 0.0065, 0.7926], ["Al", 0.7504, 0.5093, 0.7599], ["O", 0.2054, 0.931, 0.765], ["O", 0.9357, 0.4638, 0.846], ["O", 0.3319, 0.4699, 0.9123], ["O", 0.6466, 0.0149, 0.694], ["N", 0.1334, 0.9739, 0.7037], ["O", 0.8394, 0.8055, 0.6996], ["O", 0.0031, 0.9979, 0.9649], ["Ti", 0.0445, 0.6976, 0.9368], ["O", 0.6489, 0.4016, 0.7312], ["O", 0.3695, 0.8828, 0.8081], ["O", 0.4989, 0.4688, 0.9636], ["O", 0.1546, 0.8596, 0.6497], ["O", 0.689, 0.3434, 0.6501], ["O", 0.188, 0.3352, 0.6503], ["O", 0.6946, 0.2083, 0.821], ["O", 0.3669, 0.2709, 0.8557], ["O", 0.6119, 0.949, 0.8456], ["Ti", 0.4942, 0.0434, 0.8273], ["O", 0.8092, 0.4288, 0.788], ["Al", 0.4739, 0.2208, 0.8791], ["O", 0.6226, 0.7996, 0.7346], ["O", 0.9611, 0.965, 0.6504], ["Ti", 0.2971, 0.0064, 0.6809], ["O", 0.2513, 0.5742, 0.8505], ["Ti", 0.6419, 0.9565, 0.8871], ["O", 0.0091, 0.6619, 0.6948], ["Ti", 0.7872, 0.7711, 0.935], ["Al", 0.4763, 0.3074, 0.9484], ["O", 0.1145, 0.2519, 0.739], ["Al", 0.8631, 0.4967, 0.6707], ["O", 0.0376, 0.3342, 0.7911], ["Ti", 0.1355, 0.0218, 0.9373], ["O", 0.6532, 0.3706, 0.8723], ["O", 0.3138, 0.1628, 0.9656], ["Al", 0.2759, 0.1028, 0.7803], ["N", 0.4941, 0.9884, 0.9603], ["Al", 0.3067, 0.842, 0.7712], ["O", 0.0043, 0.5378, 0.9621], ["O", 0.0968, 0.0034, 0.8585], ["O", 0.851, 0.6831, 0.8619], ["Al", 0.4865, 0.5788, 0.7789], ["N", 0.9878, 0.8445, 0.9148], ["O", 0.6354, 0.4765, 0.825], ["Al", 0.4697, 0.2894, 0.7234], ["Al", 0.6592, 0.1475, 0.9455], ["Al", 0.4007, 0.585, 0.8328], ["N", 0.3648, 0.6461, 0.7034], ["Al", 0.7909, 0.9948, 0.6712], ["O", 0.0996, 0.4496, 0.7035], ["Ti", 0.1558, 0.3416, 0.9236], ["O", 0.8166, 0.1741, 0.9633], ["O", 0.6723, 0.1113, 0.9073], ["N", 0.1355, 0.1363, 0.7991], ["O", 0.4903, 0.7966, 0.9074], ["O", 0.9273, 0.1028, 0.6991], ["Al", 0.6371, 0.1701, 0.675], ["Ti", 0.6681, 0.5544, 0.8711], ["Ti", 0.0827, 0.773, 0.732], ["O", 0.4732, 0.158, 0.6979], ["O", 0.4431, 0.0565, 0.864], ["Ti", 0.8504, 0.2533, 0.7862], ["O", 0.4626, 0.9155, 0.7494], ["Ti", 0.2102, 0.6486, 0.6824], ["O", 0.8083, 0.1473, 0.6492], ["O", 0.8352, 0.2419, 0.7468], ["O", 0.1711, 0.6915, 0.7503], ["Ti", 0.9303, 0.2747, 0.712], ["O", 0.1335, 0.1596, 0.9148], ["N", 0.3609, 0.4308, 0.8069], ["O", 0.3343, 0.6769, 0.9637], ["O", 0.3242, 0.1702, 0.6499], ["O", 0.1551, 0.3364, 0.9641], ["N", 0.181, 0.8486, 0.9606], ["O", 0.6686, 0.8429, 0.6502], ["O", 0.8435, 0.8843, 0.8227], ["Ti", 0.3537, 0.818, 0.9393], ["O", 0.3251, 0.5053, 0.757], ["Ti", 0.5014, 0.8562, 0.7158], ["O", 0.4357, 0.2178, 0.9155], ["Al", 0.4552, 0.3398, 0.8201], ["O", 0.7913, 0.9173, 0.8913], ["O", 0.0474, 0.4, 0.9023], ["Ti", 0.0765, 0.4349, 0.8623], ["O", 0.7925, 0.0498, 0.7929], ["O", 0.6879, 0.824, 0.9621], ["O", 0.8447, 0.6758, 0.9627], ["O", 0.4231, 0.1654, 0.8072], ["O", 0.3554, 0.24, 0.7546], ["Al", 0.1967, 0.3255, 0.7777], ["Al", 0.4858, 0.6255, 0.9018], ["O", 0.4961, 0.4878, 0.6484], ["Ti", 0.777, 0.7763, 0.7371], ["O", 0.9322, 0.9538, 0.7537], ["Al", 0.9819, 0.8258, 0.673], ["O", 0.3675, 0.3583, 0.7019], ["O", 0.6346, 0.2978, 0.9623], ["O", 0.0113, 0.5118, 0.6493], ["O", 0.3056, 0.8474, 0.6969], ["O", 0.6524, 0.6064, 0.7658], ["O", 0.8539, 0.6548, 0.6508], ["N", 0.657, 0.6226, 0.9107], ["O", 0.495, 0.0387, 0.6494], ["Al", 0.0464, 0.0726, 0.7229], ["O", 0.9007, 0.6807, 0.7483], ["Ti", 0.7616, 0.3993, 0.8294], ["Ti", 0.2749, 0.4621, 0.7177], ["O", 0.1891, 0.7221, 0.913], ["O", 0.3084, 0.6752, 0.648], ["O", 0.5247, 0.7216, 0.8056]]}, "structure_after_r2scan": {"lattice_angstrom": [[9.228, 5.328, 0.0], [-9.228, 5.328, 0.0], [0.0, 0.0, 44.708]], "sites_fractional": [["Si", 0.0041, 0.5018, 0.613], ["Si", 0.1651, 0.8368, 0.6128], ["Si", 0.9933, 0.9946, 0.6135], ["Si", 0.1694, 0.3335, 0.6141], ["Si", 0.3313, 0.6688, 0.6116], ["Si", 0.332, 0.1644, 0.6121], ["Si", 0.5025, 0.5017, 0.6122], ["Si", 0.6659, 0.8325, 0.6141], ["Si", 0.4996, 0.0036, 0.6135], ["Si", 0.6696, 0.3342, 0.613], ["Si", 0.8347, 0.6635, 0.6137], ["Si", 0.8289, 0.1625, 0.6131], ["C", 0.1653, 0.6695, 0.5984], ["C", 0.3324, 0.9994, 0.5988], ["C", 0.1636, 0.1634, 0.5997], ["C", 0.3336, 0.5016, 0.5988], ["C", 0.5003, 0.8355, 0.5998], ["C", 0.5006, 0.3318, 0.5989], ["C", 0.6695, 0.6673, 0.5997], ["C", 0.8319, 0.9993, 0.5987], ["C", 0.6664, 0.1673, 0.5987], ["C", 0.835, 0.4995, 0.599], ["C", 0.9976, 0.8318, 0.599], ["C", 0.0004, 0.3318, 0.6006], ["Si", 0.166, 0.6673, 0.5565], ["Si", 0.3332, 0.9997, 0.5566], ["Si", 0.1655, 0.1658, 0.5571], ["Si", 0.3332, 0.5002, 0.5568], ["Si", 0.5004, 0.834, 0.5571], ["Si", 0.5003, 0.3327, 0.5567], ["Si", 0.6676, 0.667, 0.5571], ["Si", 0.8332, 0.9998, 0.5568], ["Si", 0.6665, 0.1667, 0.5567], ["Si", 0.8335, 0.4999, 0.5568], ["Si", 0.9992, 0.8328, 0.5568], ["Si", 0.0001, 0.3328, 0.5573], ["C", 0.1667, 0.5, 0.5427], ["C", 0.3333, 0.8333, 0.5427], ["C", 0.1667, 1.0, 0.5427], ["C", 0.3333, 0.3333, 0.5427], ["C", 0.5, 0.6667, 0.5427], ["C", 0.5, 0.1667, 0.5427], ["C", 0.6667, 0.5, 0.5427], ["C", 0.8333, 0.8333, 0.5427], ["C", 0.6667, 1.0, 0.5427], ["C", 0.8333, 0.3333, 0.5427], ["C", 0.0, 0.6667, 0.5427], ["C", 0.0, 0.1667, 0.5427], ["Si", 0.1667, 0.5, 0.5003], ["Si", 0.3333, 0.8333, 0.5003], ["Si", 0.1667, 1.0, 0.5003], ["Si", 0.3333, 0.3333, 0.5003], ["Si", 0.5, 0.6667, 0.5003], ["Si", 0.5, 0.1667, 0.5003], ["Si", 0.6667, 0.5, 0.5003], ["Si", 0.8333, 0.8333, 0.5003], ["Si", 0.6667, 1.0, 0.5003], ["Si", 0.8333, 0.3333, 0.5003], ["Si", 0.0, 0.6667, 0.5003], ["Si", 0.0, 0.1667, 0.5003], ["C", 0.1667, 0.6667, 0.4862], ["C", 0.3333, 0.0, 0.4862], ["C", 0.1667, 0.1667, 0.4862], ["C", 0.3333, 0.5, 0.4862], ["C", 0.5, 0.8333, 0.4862], ["C", 0.5, 0.3333, 0.4862], ["C", 0.6667, 0.6667, 0.4862], ["C", 0.8333, 0.0, 0.4862], ["C", 0.6667, 0.1667, 0.4862], ["C", 0.8333, 0.5, 0.4862], ["C", 0.0, 0.8333, 0.4862], ["C", 0.0, 0.3333, 0.4862], ["Si", 0.1667, 0.6667, 0.444], ["Si", 0.3333, 0.0, 0.444], ["Si", 0.1667, 0.1667, 0.444], ["Si", 0.3333, 0.5, 0.444], ["Si", 0.5, 0.8333, 0.444], ["Si", 0.5, 0.3333, 0.444], ["Si", 0.6667, 0.6667, 0.444], ["Si", 0.8333, 0.0, 0.444], ["Si", 0.6667, 0.1667, 0.444], ["Si", 0.8333, 0.5, 0.444], ["Si", 0.0, 0.8333, 0.444], ["Si", 0.0, 0.3333, 0.444], ["C", 1.0, 0.5, 0.43], ["C", 0.1667, 0.8333, 0.43], ["C", 0.0, 0.0, 0.43], ["C", 0.1667, 0.3333, 0.43], ["C", 0.3333, 0.6667, 0.43], ["C", 0.3333, 0.1667, 0.43], ["C", 0.5, 0.5, 0.43], ["C", 0.6667, 0.8333, 0.43], ["C", 0.5, 1.0, 0.43], ["C", 0.6667, 0.3333, 0.43], ["C", 0.8333, 0.6667, 0.43], ["C", 0.8333, 0.1667, 0.43], ["Si", 1.0, 0.5, 0.3877], ["Si", 0.1667, 0.8333, 0.3877], ["Si", 0.0, 0.0, 0.3877], ["Si", 0.1667, 0.3333, 0.3877], ["Si", 0.3333, 0.6667, 0.3877], ["Si", 0.3333, 0.1667, 0.3877], ["Si", 0.5, 0.5, 0.3877], ["Si", 0.6667, 0.8333, 0.3877], ["Si", 0.5, 1.0, 0.3877], ["Si", 0.6667, 0.3333, 0.3877], ["Si", 0.8333, 0.6667, 0.3877], ["Si", 0.8333, 0.1667, 0.3877], ["C", 0.1667, 0.6667, 0.3736], ["C", 0.3333, 0.0, 0.3736], ["C", 0.1667, 0.1667, 0.3736], ["C", 0.3333, 0.5, 0.3736], ["C", 0.5, 0.8333, 0.3736], ["C", 0.5, 0.3333, 0.3736], ["C", 0.6667, 0.6667, 0.3736], ["C", 0.8333, 0.0, 0.3736], ["C", 0.6667, 0.1667, 0.3736], ["C", 0.8333, 0.5, 0.3736], ["C", 0.0, 0.8333, 0.3736], ["C", 0.0, 0.3333, 0.3736], ["H", 0.1667, 0.6667, 0.3496], ["H", 0.3333, 0.0, 0.3496], ["H", 0.1667, 0.1667, 0.3496], ["H", 0.3333, 0.5, 0.3496], ["H", 0.5, 0.8333, 0.3496], ["H", 0.5, 0.3333, 0.3496], ["H", 0.6667, 0.6667, 0.3496], ["H", 0.8333, 0.0, 0.3496], ["H", 0.6667, 0.1667, 0.3496], ["H", 0.8333, 0.5, 0.3496], ["H", 0.0, 0.8333, 0.3496], ["H", 0.0, 0.3333, 0.3496], ["Si", 0.0015, 0.5059, 0.998], ["Si", 0.1703, 0.8365, 1.0], ["Si", 0.9993, 0.0007, 0.0017], ["Si", 0.1653, 0.3357, 0.9999], ["Si", 0.3353, 0.6675, 0.0006], ["Si", 0.3286, 0.1636, 0.0021], ["Si", 0.5005, 0.4958, 0.9995], ["Si", 0.6703, 0.8325, 0.9987], ["Si", 0.4988, 0.9969, 0.9991], ["Si", 0.6635, 0.3275, 0.0005], ["Si", 0.8343, 0.6667, 0.9998], ["Si", 0.8329, 0.1689, 0.9993], ["C", 0.1681, 0.6682, 0.0138], ["C", 0.3344, 0.0001, 0.0145], ["C", 0.1646, 0.1681, 0.0147], ["C", 0.335, 0.5002, 0.0133], ["C", 0.5032, 0.8329, 0.0135], ["C", 0.4987, 0.33, 0.0146], ["C", 0.667, 0.665, 0.0133], ["C", 0.8331, 0.0013, 0.0136], ["C", 0.6652, 0.1641, 0.0143], ["C", 0.8312, 0.498, 0.0127], ["C", 0.0008, 0.8331, 0.0141], ["C", 0.9995, 0.337, 0.013], ["Si", 0.1667, 0.6668, 0.0561], ["Si", 0.3338, 0.9997, 0.0565], ["Si", 0.166, 0.1671, 0.0567], ["Si", 0.3337, 0.5002, 0.056], ["Si", 0.5011, 0.8335, 0.0559], ["Si", 0.5, 0.3326, 0.0566], ["Si", 0.6665, 0.6663, 0.0559], ["Si", 0.8328, 0.0002, 0.0561], ["Si", 0.666, 0.1658, 0.0563], ["Si", 0.8328, 0.4993, 0.0558], ["Si", 0.0002, 0.833, 0.0564], ["Si", 0.9997, 0.3344, 0.0557], ["C", 0.1667, 0.5, 0.0703], ["C", 0.3333, 0.8333, 0.0703], ["C", 0.1667, 1.0, 0.0703], ["C", 0.3333, 0.3333, 0.0703], ["C", 0.5, 0.6667, 0.0703], ["C", 0.5, 0.1667, 0.0703], ["C", 0.6667, 0.5, 0.0703], ["C", 0.8333, 0.8333, 0.0703], ["C", 0.6667, 1.0, 0.0703], ["C", 0.8333, 0.3333, 0.0703], ["C", 0.0, 0.6667, 0.0703], ["C", 0.0, 0.1667, 0.0703], ["Si", 0.1667, 0.5, 0.1126], ["Si", 0.3333, 0.8333, 0.1126], ["Si", 0.1667, 1.0, 0.1126], ["Si", 0.3333, 0.3333, 0.1126], ["Si", 0.5, 0.6667, 0.1126], ["Si", 0.5, 0.1667, 0.1126], ["Si", 0.6667, 0.5, 0.1126], ["Si", 0.8333, 0.8333, 0.1126], ["Si", 0.6667, 1.0, 0.1126], ["Si", 0.8333, 0.3333, 0.1126], ["Si", 0.0, 0.6667, 0.1126], ["Si", 0.0, 0.1667, 0.1126], ["C", 0.1667, 0.6667, 0.1267], ["C", 0.3333, 0.0, 0.1267], ["C", 0.1667, 0.1667, 0.1267], ["C", 0.3333, 0.5, 0.1267], ["C", 0.5, 0.8333, 0.1267], ["C", 0.5, 0.3333, 0.1267], ["C", 0.6667, 0.6667, 0.1267], ["C", 0.8333, 0.0, 0.1267], ["C", 0.6667, 0.1667, 0.1267], ["C", 0.8333, 0.5, 0.1267], ["C", 0.0, 0.8333, 0.1267], ["C", 0.0, 0.3333, 0.1267], ["Si", 0.1667, 0.6667, 0.169], ["Si", 0.3333, 0.0, 0.169], ["Si", 0.1667, 0.1667, 0.169], ["Si", 0.3333, 0.5, 0.169], ["Si", 0.5, 0.8333, 0.169], ["Si", 0.5, 0.3333, 0.169], ["Si", 0.6667, 0.6667, 0.169], ["Si", 0.8333, 0.0, 0.169], ["Si", 0.6667, 0.1667, 0.169], ["Si", 0.8333, 0.5, 0.169], ["Si", 0.0, 0.8333, 0.169], ["Si", 0.0, 0.3333, 0.169], ["C", 1.0, 0.5, 0.1829], ["C", 0.1667, 0.8333, 0.1829], ["C", 0.0, 0.0, 0.1829], ["C", 0.1667, 0.3333, 0.1829], ["C", 0.3333, 0.6667, 0.1829], ["C", 0.3333, 0.1667, 0.1829], ["C", 0.5, 0.5, 0.1829], ["C", 0.6667, 0.8333, 0.1829], ["C", 0.5, 1.0, 0.1829], ["C", 0.6667, 0.3333, 0.1829], ["C", 0.8333, 0.6667, 0.1829], ["C", 0.8333, 0.1667, 0.1829], ["Si", 1.0, 0.5, 0.2253], ["Si", 0.1667, 0.8333, 0.2253], ["Si", 0.0, 0.0, 0.2253], ["Si", 0.1667, 0.3333, 0.2253], ["Si", 0.3333, 0.6667, 0.2253], ["Si", 0.3333, 0.1667, 0.2253], ["Si", 0.5, 0.5, 0.2253], ["Si", 0.6667, 0.8333, 0.2253], ["Si", 0.5, 1.0, 0.2253], ["Si", 0.6667, 0.3333, 0.2253], ["Si", 0.8333, 0.6667, 0.2253], ["Si", 0.8333, 0.1667, 0.2253], ["C", 0.1667, 0.6667, 0.2394], ["C", 0.3333, 0.0, 0.2394], ["C", 0.1667, 0.1667, 0.2394], ["C", 0.3333, 0.5, 0.2394], ["C", 0.5, 0.8333, 0.2394], ["C", 0.5, 0.3333, 0.2394], ["C", 0.6667, 0.6667, 0.2394], ["C", 0.8333, 0.0, 0.2394], ["C", 0.6667, 0.1667, 0.2394], ["C", 0.8333, 0.5, 0.2394], ["C", 0.0, 0.8333, 0.2394], ["C", 0.0, 0.3333, 0.2394], ["H", 0.1667, 0.6667, 0.2633], ["H", 0.3333, 0.0, 0.2633], ["H", 0.1667, 0.1667, 0.2633], ["H", 0.3333, 0.5, 0.2633], ["H", 0.5, 0.8333, 0.2633], ["H", 0.5, 0.3333, 0.2633], ["H", 0.6667, 0.6667, 0.2633], ["H", 0.8333, 0.0, 0.2633], ["H", 0.6667, 0.1667, 0.2633], ["H", 0.8333, 0.5, 0.2633], ["H", 0.0, 0.8333, 0.2633], ["H", 0.0, 0.3333, 0.2633], ["Al", 0.7077, 0.9081, 0.8171], ["O", 0.092, 0.2735, 0.8505], ["Ti", 0.9454, 0.8853, 0.8749], ["Ti", 0.1945, 0.1892, 0.8411], ["O", 0.5407, 0.6222, 0.8617], ["O", 0.8219, 0.3221, 0.6916], ["Al", 0.3516, 0.3393, 0.6627], ["Al", 0.9635, 0.0221, 0.7926], ["Al", 0.7731, 0.518, 0.7569], ["O", 0.2288, 0.9478, 0.7634], ["O", 0.9593, 0.4747, 0.844], ["O", 0.3473, 0.4779, 0.9114], ["O", 0.6558, 0.0021, 0.695], ["N", 0.143, 0.9762, 0.7032], ["O", 0.8421, 0.8179, 0.6995], ["O", 0.0038, 0.0001, 0.9646], ["Ti", 0.0506, 0.7011, 0.9372], ["O", 0.6814, 0.4282, 0.7248], ["O", 0.3886, 0.8978, 0.8079], ["O", 0.5029, 0.4713, 0.9636], ["O", 0.1599, 0.8599, 0.6498], ["O", 0.6942, 0.3405, 0.6501], ["O", 0.1929, 0.3348, 0.6505], ["O", 0.715, 0.2222, 0.8205], ["O", 0.392, 0.2905, 0.8539], ["O", 0.6326, 0.9644, 0.846], ["Ti", 0.514, 0.0585, 0.827], ["O", 0.827, 0.437, 0.7857], ["Al", 0.4954, 0.2385, 0.8783], ["O", 0.6106, 0.7688, 0.7412], ["O", 0.9642, 0.9661, 0.6505], ["Ti", 0.3103, 0.0094, 0.6804], ["O", 0.2751, 0.5852, 0.8491], ["Ti", 0.6554, 0.9659, 0.8875], ["O", 0.0166, 0.6644, 0.6946], ["Ti", 0.7974, 0.7806, 0.9355], ["Al", 0.4824, 0.3119, 0.9483], ["O", 0.1384, 0.2569, 0.7391], ["Al", 0.8624, 0.4951, 0.6709], ["O", 0.06, 0.3507, 0.79], ["Ti", 0.1405, 0.0264, 0.9377], ["O", 0.6765, 0.3858, 0.8722], ["O", 0.3193, 0.1645, 0.965], ["Al", 0.3051, 0.1209, 0.7786], ["N", 0.4976, 0.9904, 0.9603], ["Al", 0.322, 0.8531, 0.7713], ["O", 0.0074, 0.5392, 0.9619], ["O", 0.118, 0.0157, 0.8593], ["O", 0.8719, 0.6985, 0.862], ["Al", 0.5175, 0.6168, 0.7735], ["N", 0.9989, 0.8508, 0.9152], ["O", 0.6608, 0.4923, 0.8251], ["Al", 0.4984, 0.303, 0.7206], ["Al", 0.6626, 0.1499, 0.9457], ["Al", 0.4269, 0.6012, 0.8305], ["N", 0.3738, 0.6483, 0.7019], ["Al", 0.8043, 0.9859, 0.671], ["O", 0.112, 0.4528, 0.7033], ["Ti", 0.1712, 0.3502, 0.9231], ["O", 0.8186, 0.1739, 0.9634], ["O", 0.6787, 0.1183, 0.9075], ["N", 0.1622, 0.1514, 0.7981], ["O", 0.5008, 0.8037, 0.9067], ["O", 0.9422, 0.1083, 0.6987], ["Al", 0.651, 0.1617, 0.6732], ["Ti", 0.6889, 0.5683, 0.8707], ["Ti", 0.1066, 0.7853, 0.7303], ["O", 0.489, 0.1587, 0.6972], ["O", 0.4603, 0.0725, 0.8633], ["Ti", 0.8724, 0.2671, 0.7854], ["O", 0.4757, 0.9177, 0.749], ["Ti", 0.2135, 0.6484, 0.6815], ["O", 0.8032, 0.1381, 0.6497], ["O", 0.8518, 0.2467, 0.7461], ["O", 0.1836, 0.7007, 0.7519], ["Ti", 0.9434, 0.2781, 0.7108], ["O", 0.1446, 0.1662, 0.9147], ["N", 0.3886, 0.453, 0.8041], ["O", 0.338, 0.6796, 0.9636], ["O", 0.33, 0.1692, 0.6498], ["O", 0.1613, 0.3416, 0.9636], ["N", 0.1851, 0.8505, 0.9608], ["O", 0.6735, 0.8389, 0.65], ["O", 0.8692, 0.9043, 0.8236], ["Ti", 0.3602, 0.8208, 0.9391], ["O", 0.3422, 0.5167, 0.7551], ["Ti", 0.5108, 0.848, 0.7166], ["O", 0.4514, 0.2338, 0.9144], ["Al", 0.4804, 0.361, 0.8176], ["O", 0.8076, 0.9315, 0.892], ["O", 0.0653, 0.4064, 0.9004], ["Ti", 0.1004, 0.4462, 0.8606], ["O", 0.8165, 0.0662, 0.7932], ["O", 0.6903, 0.8256, 0.9621], ["O", 0.8493, 0.6784, 0.9625], ["O", 0.4476, 0.1822, 0.8068], ["O", 0.4002, 0.2569, 0.7536], ["Al", 0.221, 0.344, 0.7775], ["Al", 0.4994, 0.6352, 0.9005], ["O", 0.4996, 0.4882, 0.648], ["Ti", 0.792, 0.7807, 0.738], ["O", 0.9428, 0.9621, 0.7538], ["Al", 0.9879, 0.8265, 0.6727], ["O", 0.3833, 0.3618, 0.701], ["O", 0.6385, 0.2999, 0.9626], ["O", 0.0132, 0.5129, 0.6498], ["O", 0.3058, 0.8454, 0.6983], ["O", 0.6761, 0.608, 0.7665], ["O", 0.8568, 0.6558, 0.6511], ["N", 0.6723, 0.6363, 0.91], ["O", 0.4978, 0.031, 0.6497], ["Al", 0.0604, 0.0783, 0.7229], ["O", 0.9194, 0.696, 0.7464], ["Ti", 0.7841, 0.4138, 0.828], ["Ti", 0.2885, 0.4638, 0.7167], ["O", 0.1956, 0.7247, 0.9132], ["O", 0.3115, 0.6763, 0.6477], ["O", 0.5526, 0.7429, 0.8047]]}, "definitions": "The barrier for holes is the channel's valence edge less the insulator's, and that for electrons is the insulator's conduction edge less the channel's. By our own rule, the glass's valence edge passes over one filled level for every 20 anions, which in oxides usually puts it 0.2 to 0.7 eV under the highest, and with nitrogen can put it further. Its conduction edge passes over up to as many empty levels that are spread over fewer than ten atoms.", "run_times": ["r²SCAN and HSE06 on the channel's crystal (8 atoms): 8 s on 16 vCPUs (Intel Xeon).", "melt, quench and vibrations of the glass with PET-MAD, 6 runs (112 atoms): 2,227 to 2,305 s each on 4 vCPUs (AMD EPYC).", "r²SCAN relaxation of the glass in the DFT code, 6 runs (112 atoms): 220 to 938 s each on 16 vCPUs (AMD EPYC).", "levels of the glass in the DFT code, once with HSE06 and twice with dielectric-dependent PBE0, 6 runs (112 atoms): 280 to 652 s each on 16 vCPUs (AMD EPYC).", "melt and quench of the insulator on the channel with PET-MAD, 10 runs (286 atoms): 1,149 to 1,567 s each on 16 vCPUs (AMD EPYC).", "r²SCAN relaxation of the stack in the DFT code, 10 runs (382 atoms): 192 to 614 s each on 16 vCPUs (Intel Xeon)."]}